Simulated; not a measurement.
{"formula": "MnI2", "space_group": "P-3m1", "property": "lattice thermal conductivity", "of": {"temperature_K": 600}, "method": {"name": "the phonons' Boltzmann equation with three-phonon, four-phonon and isotope scattering but none by spins, and wave-like tunnelling between branches, on forces from r²SCAN+U+rVV10", "program": "The DFT code, phono3py 4.13 and FourPhonon 1.3, with our own scripts for the force constants", "known_error": "In our tests near 300 K, some in PBEsol, crystals that were too anharmonic for this method or had imaginary modes came out at 0.3 to 4 times the measured value."}, "notes": ["The forces are those of the antiferromagnetic state that was calculated, at 0 K. Heat that the spins carry is left out, and so is their scattering of phonons. That scattering would lower the lattice's part, above all where the spins are disordered. In our test at 300 K, MnF₂, MnO and MnTe, and NiO and Fe₂O₃ with a U, came out at 0.7 to 1.4 times their measured conductivities, but Cr₂O₃ at 3.4 times.", "Wavevectors q are in the reciprocal axes of the conventional cell.", "The values leave out spin–orbit coupling.", "The remaining notes are on the crystal's structure and ground state.", "In our tests on five chlorides and bromides, the gap in r²SCAN with a U was up to 1.5 eV too narrow.", "With spin–orbit coupling a gap in r²SCAN+U+rVV10 is usually too narrow, so it needn't be nearer the real one than the gap without.", "r²SCAN+U+rVV10 can choose the wrong magnetic order, or give one to a crystal that really has none."], "caution": "Some of these results are doubtful; see the notes after them.", "structure": {"cell": {"a": 4.144, "c": 6.843}, "sites": [["Mn", "1a", 0, 0, 0], ["I", "2d", "1/3", "2/3", 0.2438]], "relaxed_in": "r²SCAN+U+rVV10 (U = 1.7 eV on Mn)", "starting_structure": "a calculated one from the Materials Project"}, "values": {"conductivity_W_per_m_K": null}, "ground_state": {"method": "r²SCAN+U+rVV10", "program": "dft", "energy_above_hull_meV_per_atom": 0, "magnetic_order": "antiferromagnetic"}, "notes_on_the_results": {"notes": ["The conductivity isn't settled, since in displacements as large as thermal motion's at 600 K the cubic forces are 32.3% of the harmonic ones, and we trust force constants of the lattice at rest only up to 30%. The fitted force constants give no imaginary phonon.", "Its phonons' widths are on average 9.2% of their frequencies, where we trust this perturbation theory only up to 8%. The solution itself came to 0.92 W/(m K), as a mean over directions. That and the figures below may be far off, and count as no values. In our tests, crystals that were too anharmonic mostly came out at 0.4 to 0.9 times their measured conductivities, but CuI at 4 times. The force constants were fitted to the forces in 92 randomly displaced supercells, with Born charges found by perturbation theory with PBEsol+U, on the crystal as relaxed in that, with a U of 3.9 eV on Mn.", "By direction, the solution came to 1.24 W/(m K) in the plane of a and b, and 0.29 along c. Across weak bonds the value is the least sure: in three layered crystals, other random supercells moved it by 11 to 24%, and the ratio of the best direction to the worst by up to 37%.", "The heat capacity is 1.21 MJ/(m³ K). In displacements as large as classical thermal motion's, the cubic forces are 32% of the harmonic ones. The strongest bonds set that figure, which says little of a loosely held atom. Over all the modes, most of which carry little heat, the phonons' widths are on average 9.2% of their frequencies. Four-phonon collisions make 16% of the scattering of those that carry the heat.", "Half of the heat is carried by phonons below 39 cm⁻¹, and nine tenths below 77, in a spectrum that reaches 200. Half is carried by free paths of over 5.6 nm, in modes that hold 4.0% of the heat capacity. Half is carried by phonons that are faster than 1.6 km/s, and half by those that live longer than 2.9 ps. These medians follow whichever modes still carry the heat, so more scattering can raise them. Those figures are of the mean over directions. In the worst one, half of the heat is carried by modes that hold 0.25% of the heat capacity, and the carriers' velocities have a median component that way of 1.1 km/s, and their lifetimes a median of 11 ps. In the best, those are 2.9%, 1.4 km/s and 2.7 ps.", "By frequency, in steps of 20 cm⁻¹ from zero, the shares of the heat are 23, 29, 24, 16, 4 and 0%, with 5% above 120. By branch, counted from the lowest at each wavevector, the first 6 carry 24, 32, 32, 4, 4 and 0%, and the other 3 together 5%.", "These are the 8 modes with the largest shares of the heat on this mesh of 5,733 wavevectors, each with its number of equivalent wavevectors, its frequency, speed and lifetime, and their joint share: branch 3 at q = (1/21, 0, 0), ×6, 14 cm⁻¹, 3.1 km/s, 28 ps, 2.7%; branch 3 at q = (1/21, 0, 1/13), ×6, 15 cm⁻¹, 2.9 km/s, 29 ps, 2.0%; branch 2 at q = (1/21, 0, 0), ×6, 8 cm⁻¹, 1.8 km/s, 50 ps, 1.6%; branch 3 at q = (1/21, 1/21, 1/13), ×12, 25 cm⁻¹, 2.9 km/s, 11 ps, 1.3%; branch 3 at q = (0, 0, 1/13), ×2, 8 cm⁻¹, 2.1 km/s, 88 ps, 1.2%; branch 2 at q = (0, 1/21, 1/13), ×6, 9 cm⁻¹, 1.6 km/s, 52 ps, 1.1%; branch 1 at q = (0, 1/21, 1/13), ×6, 8 cm⁻¹, 1.6 km/s, 50 ps, 1.1%; branch 3 at q = (0, 1/21, 1/13), ×6, 15 cm⁻¹, 3.0 km/s, 13 ps, 0.9%. The modes nearest Γ also stand for the longer waves that the mesh misses, so their shares, and those of the lowest frequencies, depend on the mesh. The four-phonon rates are sampled at random, so the lifetime and share of a mode that is scattered mostly that way can be far off.", "It would be 19% higher without four-phonon scattering, the same with one isotope of each element, and 3% lower by relaxation times, which treat every collision as resisting the flow. Tunnelling between modes gives 10% of it, or 0.09 W/(m K), which is left out of the shares of the heat above. Our own correction for the longest sound waves, which phono3py's mesh samples poorly, gives 5% of the conductivity. In grains of 100 nm, whose walls scatter every phonon, it is 0.82 W/(m K), or 89% as much. That includes 0.09 W/(m K) of tunnelling, which was calculated again with the walls' scattering added to the modes' widths. Of the heat in those grains, tunnelling aside, half is carried below 43 cm⁻¹ and nine tenths below 80, and the lowest three branches carry 86%. With tunnelling, the conductivity within such a grain is 1.11 W/(m K) along a, 1.11 along b and 0.23 along c. Tunnelling isn't calculated again for the mean values without four-phonon scattering and with one isotope of each element, but is held at 0.09 W/(m K).", "By the fitted force constants, the lowest optical mode at Γ is 66 cm⁻¹, moving the atoms mostly perpendicular to c, with 100% of its kinetic energy on I; and the lowest mode of the waves that double the cell, at A, is 18 cm⁻¹, moving the atoms mostly perpendicular to c, with 81% of its kinetic energy on I and 19% on Mn. Under 40 cm⁻¹ the fit can be off by tens of cm⁻¹, and can hide a weak instability. A mode can be low because its atoms are heavy, so these shares needn't show which atom is held most loosely.", "At 600 K its phonons are strongly damped. Heat then also shifts their frequencies, which is left out, and can change the value by a third or more.", "A separate calculation of its harmonic spectrum, by frozen waves, found no imaginary mode at its own wavevectors."]}, "run_times": {"this_property": ["Drawing of randomly displaced supercells: 1 s on 4 vCPUs (AMD EPYC).", "r²SCAN+U+rVV10 single point, 58 runs (spin-polarised): from 6 s (30 atoms, 3 k-points) to 21 s (30 atoms, 10 k-points) on 16 vCPUs (AMD EPYC), summing to 11 min.", "r²SCAN+U+rVV10 single point, 38 runs (spin-polarised): from 15 s (18 atoms, 4 k-points) to 28 s (24 atoms, 4 k-points) on 4 vCPUs (AMD EPYC), summing to 14 min.", "PBEsol+U single point (6 atoms, 72 k-points, spin-polarised): 8 s on 4 vCPUs (AMD EPYC).", "PBEsol+U relaxation, 2 runs (6 atoms, spin-polarised): 11 s (72 k-points, 7 steps) and 12 s (225 k-points, 4 steps) on 4 vCPUs (AMD EPYC).", "PBEsol+U single point with band energies, 2 runs (6 atoms, 225 k-points, spin-polarised): 8 s (bands at 21 k-points) and 14 s (bands at 60 k-points) on 4 vCPUs (AMD EPYC).", "PBEsol+U DFPT permittivity and Born charges with their ground state (6 atoms, 98 k-points, further k-points of its own for the field's response, spin-polarised): 20 s on 16 vCPUs (AMD EPYC).", "phono3py and FourPhonon, phonon Boltzmann transport with three-phonon scattering and randomly sampled four-phonon processes, after a fit of force constants to given forces (3 atoms, 5,733 three-phonon q-points): 5.1 min on 16 vCPUs (Intel Xeon).", "Together these used 5.4 vCPU-hours."]}}